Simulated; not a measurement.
{"formula": "MnCrSb2O8", "space_group": "Cmmm", "property": "band gap and magnetic moments under pressure", "method": {"name": "r²SCAN+U (U = 1.7 eV on Mn and 1 eV on Cr), from cells of slightly less and more volume with the shape and atoms relaxed, at 0 K", "program": "dft", "known_error": "In our tests of r²SCAN on nine mostly stiff crystals without moments, the gap's dE/d ln V was on average 1.0 eV from the measured one and its dE/dP 7 meV per GPa, though a soft crystal's error per GPa can be many times that, and those tests say nothing of a magnet's slopes."}, "notes": ["The slopes leave out spin–orbit coupling, which can change them.", "The remaining notes are on the crystal's structure and ground state.", "In our tests on oxides, the gap in r²SCAN with a U missed measured ones by 0.5 eV on average, and was about as often too wide as too narrow.", "r²SCAN+U can choose the wrong magnetic order, or give one to a crystal that really has none."], "structure": {"cell": {"a": 6.42, "b": 6.768, "c": 6.093}, "sites": [["Mn", "2a", 0, 0, 0], ["Cr", "2d", 0, 0, 0.5], ["Sb", "4l", 0, 0.5, 0.2485], ["O", "4i", 0, 0.3117, 0], ["O", "4j", 0, 0.3068, 0.5], ["O", "8o", 0.1932, 0, 0.2486]], "relaxed_in": "r²SCAN+U (U = 1.7 eV on Mn and 1 eV on Cr)", "starting_structure": "a calculated one from the Alexandria database"}, "values": {"gap_slope_with_pressure_meV_per_GPa": -14.7, "gap_slope_with_log_volume_eV": 2.78, "least_direct_gap_slope_with_log_volume_eV": 2.77, "log_moment_slope_with_log_volume": 0.22, "hydrostatic_bulk_modulus_GPa": 190}, "ground_state": {"method": "r²SCAN+U", "program": "dft", "energy_above_hull_meV_per_atom": 18, "band_gap_eV": 1.33, "band_gap_with_spin_orbit_eV": 1.33, "magnetic_order": "antiferromagnetic"}, "notes_on_the_results": {"notes": ["With 2% less and more volume (steps of 0.02 in ln V), and the shape and atoms relaxed, in the same magnetic order, the pressure changes by +4.02 and −3.57 GPa, which is a bulk modulus of 190 GPa. Each 1% of volume changes a by 0.31%, b by 0.53% and c by 0.16%.", "The r²SCAN+U gap changes by −58 meV when squeezed and by +53 meV when stretched, so dE/d ln V is 2.78 eV and dE/dP is −14.7 meV per GPa.", "The least direct gap changes by −58 meV when squeezed and by +53 meV when stretched, so its dE/d ln V is 2.77 eV and its dE/dP is −14.6 meV per GPa.", "The integral of the spin density's size, which is 0.60 μB per atom, changes by −0.44% when squeezed and by +0.45% when stretched, so d ln m/d ln V is 0.22."]}, "run_times": {"this_property": ["r²SCAN+U relaxation in a fixed cell, 7 runs (24 atoms, 144 k-points, spin-polarised): from 14 s (1 step) to 42 s (4 steps) on 16 vCPUs (AMD EPYC), summing to 3.6 min.", "r²SCAN+U single point with band energies, 3 runs (24 atoms, 144 k-points, spin-polarised): from 21 s (bands at 45 k-points) to 28 s (bands at 65 k-points) on 16 vCPUs (AMD EPYC), summing to 75 s.", "Together these used 77 vCPU-minutes."]}}